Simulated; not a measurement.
{"formula": "HfZn2", "space_group": "P6_3/mmc", "property": "surface energy and work function", "of": {"face": "(1 0 -1 1)", "terminations": ["Zn, with HfZn2 at 0.50 Å beneath it as cut", "Hf, with Hf at 0.37 Å and Zn at 0.45 Å beneath it as cut"]}, "method": {"name": "r²SCAN on a slab", "program": "dft", "known_error": "In our r²SCAN tests on four faces of Fe and Ni, work functions were 0.25 to 1.0 eV too low, and Fe's mean surface energy matched measurement; other magnets' are untested."}, "notes": ["The slab was started in the crystal's magnetic order, and no other was tried at the face.", "The surface stress is rough: in our test on one face of a metal, it went from 0.8 to 1.9 N/m with the mesh and the thickness.", "The moments are sizes, for each element's outermost atoms, however deep those lie. Each is within a sphere whose radius is about 0.4 of its atom's shortest bond, so a change in that bond at the face changes the value by that alone.", "The cut breaks 36.8 Hf–Zn (3.01 to 3.04 Å), 14.5 Zn–Zn (2.50 to 2.66 Å) and 5.6 Hf–Hf (3.17 Å) bonds per nm², for the two new faces together.", "The slab's two sides differ, so its energy and stress are their means, and any pair of numbers is in the order of the terminations.", "The slab is bare and stoichiometric. A learned potential (PET-OMat) chose its cut and starting positions, from which r²SCAN relaxed it, with its middle held. A reconstruction may have been missed, and no other thickness was tried.", "The values leave out spin–orbit coupling.", "The remaining notes are on the crystal's structure and ground state.", "r²SCAN can give a metal moments that are too large, or that the real one lacks, and can choose the wrong order."], "structure": {"cell": {"a": 5.163, "c": 16.761}, "sites": [["Hf", "4e", 0, 0, 0.0921], ["Hf", "4f", "1/3", "2/3", 0.1562], ["Zn", "4f", "1/3", "2/3", 0.627], ["Zn", "6g", 0.5, 0, 0], ["Zn", "6h", 0.8384, 0.6768, 0.25]], "relaxed_in": "r²SCAN", "starting_structure": "a calculated one from the Materials Project", "slab": {"atoms": 72, "thickness_A": 13.0, "surface_cell": {"a": 5.16, "b": 17.54, "gamma": 81.5}}}, "values": {"mean_surface_energy_J_per_m2": 1.77, "work_function_eV": [4.32, 3.83], "mean_tensile_surface_stress_averaged_over_directions_N_per_m": 1.5, "outer_atoms_move_out_from_slab_middle_A": [{"Zn": -0.28}, {"Hf": -0.17}], "moment_within_spheres_of_topmost_atoms_μB": [{"Hf": 0.44}, {"Hf": 0.56}], "their_moment_within_spheres_in_the_crystal_μB": [{"Hf": 0.61}, {"Hf": 0.59}]}, "ground_state": {"method": "r²SCAN", "program": "dft", "energy_above_hull_meV_per_atom": 0, "magnetic_order": "ferromagnetic"}, "notes_on_the_results": {"notes": ["Another cut of this face gives 1.76 J/m², as the mean of its two sides."]}, "run_times": {"this_property": ["The learned potential PET-OMat, first guess at the structure, which DFT may not use (24 atoms): 9 s on 4 vCPUs (AMD EPYC).", "The learned potential PET-OMat, screening and relaxations of candidate slabs, 3 runs (at most 96 atoms): from 51 s (1 face) to 96 s (6 faces) on 16 vCPUs (Intel Xeon), summing to 3.4 min.", "r²SCAN relaxation in a fixed cell, 2 runs (24 atoms, 49 k-points, spin-polarised, cell with vacuum): 2.6 min (5 steps) and 4.5 min (4 steps) on 4 vCPUs (Intel Xeon Platinum 8488C).", "r²SCAN relaxation in a fixed cell, 5 runs (72 atoms, 21 k-points, spin-polarised, cell with vacuum): from 5.0 min (4 steps) to 27 min (5 steps) on 16 vCPUs (Intel Xeon), summing to 68 min.", "r²SCAN single point, 5 runs (spin-polarised): from 37 s (24 atoms, 121 k-points, cell with vacuum) to 9.9 min (24 atoms, 660 k-points) on 16 vCPUs, summing to 27 min.", "r²SCAN single point (24 atoms, 121 k-points, spin-polarised, cell with vacuum): 5.9 min on 4 vCPUs (Intel Xeon Platinum 8488C).", "r²SCAN single point, 3 runs (spin-polarised): from 10 s (24 atoms, 660 k-points) to 28 s (72 atoms, 44 k-points, cell with vacuum) on one H100 GPU, summing to 56 s.", "r²SCAN single point (72 atoms, 44 k-points, spin-polarised, cell with vacuum): 18 min on 32 vCPUs (Intel Xeon).", "Together these used 37 vCPU-hours and 56 s of an H100.", "These runs were for 7 cuts of its faces together."]}}